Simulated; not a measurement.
{"formula": "Ni3TiSn2(PO4)6", "space_group": "R3", "property": "electric field gradients and quadrupole couplings", "method": {"name": "r²SCAN+U (U = 2.4 eV on Ni and 1.4 eV on Ti)", "program": "our DFT code", "known_error": "In our tests on 74 crystals, none a known magnet or with a U, 83 quadrupole couplings lay typically 10% from the measured ones, but small ones can be far off, and in four salts with nearly degenerate d orbitals Fe's Mössbauer splittings were mostly 1.6 to 3 times too large."}, "notes": ["The gradients are for atoms at rest. Vzz is the tensor's principal value of largest size. A coupling is the size of eQVzz/h, for the isotope's tabulated quadrupole moment Q (Stone, IAEA, INDC(NDS)-0833, 2021). A site's number counts its element's sites in the structure's order.", "Spin–orbit coupling is left out, which can move the gradients at and beside Sn. In our tests it moved some heavy elements' by next to nothing, and Bi's in Bi₂Se₃ by over half.", "The gradients are those of the magnetic state, whose order, uneven filling of the orbitals or slight distortion can give a site a gradient or an asymmetry that the structure's symmetry forbids. Where it makes a site's atoms differ, the largest is given. An NQR line leaves out the hyperfine field of that order, which would split it.", "The remaining notes are on the crystal's structure and ground state.", "In our tests on oxides of divalent Mn or Ni, the gap in r²SCAN with a U was mostly too narrow, by up to 1.8 eV.", "r²SCAN+U can choose the wrong magnetic order, or give one to a crystal that really has none."], "caution": "Some of these results are doubtful; see the notes after them.", "structure": {"cell": {"a": 8.617, "c": 20.288}, "sites": [["Ni", "3a", 0, 0, 0], ["Ni", "3a", 0, 0, 0.2044], ["Ni", "3a", 0, 0, 0.4971], ["Ti", "3a", 0, 0, 0.701], ["Sn", "3a", 0, 0, 0.3533], ["Sn", "3a", 0, 0, 0.8531], ["P", "9b", 0.0356, 0.3675, 0.2653], ["P", "9b", 0.038, 0.668, 0.7682], ["O", "9b", 0.003, 0.8347, 0.7763], ["O", "9b", 0.0141, 0.1812, 0.2821], ["O", "9b", 0.0151, 0.1975, 0.6594], ["O", "9b", 0.1251, 0.6682, 0.8317], ["O", "9b", 0.1331, 0.4537, 0.204], ["O", "9b", 0.1365, 0.6834, 0.7061], ["O", "9b", 0.162, 0.4918, 0.5913], ["O", "9b", 0.1614, 0.6704, 0.0908]], "relaxed_in": "r²SCAN+U (U = 2.4 eV on Ni and 1.4 eV on Ti)", "starting_structure": "a calculated one from the Alexandria database"}, "values": {"sites": {"Ni1": {"Vzz_1e21_V_per_m2": 0.85, "asymmetry": 0.0, "isotope": "61Ni", "quadrupole_coupling_size_MHz": 3.34, "highest_NQR_line_MHz": 1.67}, "Ni2": {"Vzz_1e21_V_per_m2": 0.7, "asymmetry": 0.0, "isotope": "61Ni", "quadrupole_coupling_size_MHz": 2.76, "highest_NQR_line_MHz": 1.38}, "Ni3": {"Vzz_1e21_V_per_m2": 0.78, "asymmetry": 0.0, "isotope": "61Ni", "quadrupole_coupling_size_MHz": 3.06, "highest_NQR_line_MHz": 1.53}, "Ti": {"Vzz_1e21_V_per_m2": 1.45, "asymmetry": 0.0, "Vzz_axis": "along c", "isotope": "49Ti", "quadrupole_coupling_size_MHz": 8.65, "highest_NQR_line_MHz": 1.85}, "Sn1": {"Vzz_1e21_V_per_m2": -4.92, "asymmetry": 0.0}, "Sn2": {"Vzz_1e21_V_per_m2": -7.96, "asymmetry": 0.0}, "P1": {"Vzz_1e21_V_per_m2": -4.14, "asymmetry": 0.4}, "P2": {"Vzz_1e21_V_per_m2": -5.08, "asymmetry": 0.91}, "O1": {"Vzz_1e21_V_per_m2": -10.8, "asymmetry": 0.91, "isotope": "17O", "quadrupole_coupling_size_MHz": 6.67, "highest_NQR_line_MHz": 1.79}, "O2": {"Vzz_1e21_V_per_m2": 12.1, "asymmetry": 0.63, "isotope": "17O", "quadrupole_coupling_size_MHz": 7.48, "highest_NQR_line_MHz": 2.1}, "O3": {"Vzz_1e21_V_per_m2": 9.87, "asymmetry": 0.02, "isotope": "17O", "quadrupole_coupling_size_MHz": 6.11, "highest_NQR_line_MHz": 1.83}, "O4": {"Vzz_1e21_V_per_m2": 10.0, "asymmetry": 0.21, "isotope": "17O", "quadrupole_coupling_size_MHz": 6.22, "highest_NQR_line_MHz": 1.85}, "O5": {"Vzz_1e21_V_per_m2": 9.78, "asymmetry": 0.23, "isotope": "17O", "quadrupole_coupling_size_MHz": 6.06, "highest_NQR_line_MHz": 1.8}, "O6": {"Vzz_1e21_V_per_m2": 9.67, "asymmetry": 0.24, "isotope": "17O", "quadrupole_coupling_size_MHz": 5.98, "highest_NQR_line_MHz": 1.78}, "O7": {"Vzz_1e21_V_per_m2": 12.1, "asymmetry": 0.67, "isotope": "17O", "quadrupole_coupling_size_MHz": 7.47, "highest_NQR_line_MHz": 2.09}, "O8": {"Vzz_1e21_V_per_m2": 12.1, "asymmetry": 0.62, "isotope": "17O", "quadrupole_coupling_size_MHz": 7.47, "highest_NQR_line_MHz": 2.1}}}, "ground_state": {"method": "r²SCAN+U", "program": "our DFT code", "energy_above_hull_meV_per_atom": 98, "magnetic_order": "ferrimagnetic"}, "notes_on_the_results": {"notes": ["The gradient at Ni1, Ni2 and Ni3 is less sure than the known error says. In our repeats of gradients over 0.3 × 10²¹ V/m² that passed our other checks, our DFT code's and VASP's sizes differed by over a quarter at 17 of 48 sites of Ni and 12 of 44 of Ir, against 4% of all others.", "Where the asymmetry is near 1, Vzz's sign and axis say little."]}, "run_times": {"this_property": ["Our DFT code, r²SCAN+U single point with electric field gradients (36 atoms, 108 k-points, spin-polarised): 78 s on 16 vCPUs (AMD EPYC)."]}}